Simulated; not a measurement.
{"formula": "Sc2Hf2O7", "space_group": "C2/m", "property": "band gap", "method": {"name": "HSE06, without phonons or spin–orbit coupling, but for the values that name the coupling", "program": "dft"}, "notes": ["The change that spin–orbit coupling makes to the gap is from HSE06 made self-consistent with it.", "Coordinates of k are in the reciprocal axes of the conventional cell."], "values": {"band_gap_eV": 6.07, "gap_type": "indirect", "valence_top_at": "zone-boundary point k = (0, 1, 0.5)", "conduction_bottom_at": "Γ", "least_direct_gap_eV": 6.17, "least_direct_gap_at": "Γ", "band_gap_with_spin_orbit_eV": 6.07, "least_direct_gap_with_spin_orbit_eV": 6.16}, "structure": {"cell": {"a": 6.655, "b": 8.94, "c": 5.448, "beta": 100.46}, "sites": [["Sc", "4g", 0, 0.3106, 0], ["Hf", "4i", 0.2584, 0, 0.3964], ["O", "2c", 0, 0, 0.5], ["O", "4i", 0.443, 0, 0.7411], ["O", "8j", 0.2284, 0.1831, 0.1952]], "relaxed_in": "r²SCAN", "starting_structure": "a calculated one from the Alexandria database"}, "ground_state": {"method": "r²SCAN", "program": "dft", "energy_above_hull_meV_per_atom": 169, "band_gap_eV": 5.0, "band_gap_with_spin_orbit_eV": 5.0, "magnetic_order": "none"}, "notes_on_the_results": {"on_the_method": {"known_error": "In our tests on 19 crystals other than halides to which it gave over 6 eV, HSE06 missed the measured gap, mostly an edge of absorption, by 0.65 eV on average, and was usually too narrow."}}, "run_times": {"this_property": ["HSE06 single point with band energies, 2 runs (11 atoms): 10 s (3×3×3 k-mesh, bands at 2 k-points) and 16 s (36 k-points, bands at 9 k-points) on 16 vCPUs (AMD EPYC).", "HSE06+SOC single point with band energies (11 atoms, 3×3×3 k-mesh, bands at 2 k-points): 71 s on 16 vCPUs (AMD EPYC).", "Together these used 26 vCPU-minutes."]}}